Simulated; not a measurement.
{"material": "A free film of hexagonal (P-3m1) La2O3 with (0001) faces, 4 layers of cations thick, in a 2×2 cell, at its crystal's own lattice, with 2 × (O added as a peroxide) on each face of the cell", "series": ["A free film of hexagonal (P-3m1) La2O3 with (0001) faces, 4 layers of cations thick, in a 2×2 cell, at its crystal's own lattice, with both faces ended alike. What changes is the ending."], "method": "Plane-wave PAW DFT in VASP 6.6.1, with static nuclei and a 600 eV cutoff, on a neutral periodic film of La16O28 with 14 Å of vacuum and a dipole correction. It was cut from the crystal's r²SCAN+rVV10 structure (indexed on a cell of 3.927, 3.927 and 6.079 Å at 90.0°, 90.0° and 120.0°), with a face of 7.855 × 7.855 Å at 60.0°. Energies are on a 1×2 k-mesh that is shifted off Γ. Levels are on a 2×2 one with Γ, which can miss a band's edge, and so are HSE06's energies, as differences from r²SCAN+rVV10's. One-shot HSE06 is HSE06's energy and levels on r²SCAN+rVV10's orbitals, without self-consistency. There is no vibrational energy, substrate or electrode. The learned potential PET-MAD, with an electrostatic term of ours, relaxed 546 arrangements of a face on 1 cut of the crystal, with the inside held, and then 96 whole films. With its steps, r²SCAN+rVV10 relaxed 5 structures, and this is the lowest that keeps the phase. The others ended +0.34, +0.36, +0.44 and +0.61 eV from it. No larger cell was searched, and no other phase unless the film fell into it. Its cations were cut only as they can be in the face's smallest cell. Every atom was free, with no symmetry. The other functionals' values are single points on that structure and on its crystal's. By our own marks, a film keeps its phase if at most a twentieth of its middle layers' bonds break, as few are new, and as vectors they lie within 0.35 Å of the crystal's on average. A bond that moves by over 1.2 Å counts as broken.", "known_errors": ["We have no measured energy for this sort of ending.", "The crystals' ionisation energies in HSE06, one-shot or self-consistent, against 9 from photoemission on oxides and GaN: 7% off on average (our mark is 10%), and 3 are too large in size; the changes between them are 71% off (mark 50%), and 24 of 27 go the right way. This missed our marks.", "A search with twice the effort, from another seed, found a lower form, by over 0.02 J/m², in 3 of 34 films with an ending or moved ions that keep their phase. The largest gain was 0.09 J/m², or 8% of their mean surface energy.", "The records give the forms so found, but a film with no such start may have missed as much.", "In PBEsol, Quantum ESPRESSO's energies for each area differ from VASP's by 1.1% on average, in 82 of our bare films.", "On average over the 28 of our bare La2O3 films that had both, one-shot HSE06 differs from self-consistent HSE06 by 0.1% in the energy for each area, +0.13 eV (+2.4%) in the ionisation energy and +0.15 eV (+3.5%) in the gap."], "thickness_at_the_crystal's_density_nm": 1.22, "r²SCAN+rVV10_phase": "Of the 80 bonds that its middle has as cut, it has broken 4, and it has made 0 new. As vectors they lie 0.30 Å from the crystal's. The coordination there is 6.3. So it keeps its phase.", "energies": {"about": "The film's energy over that of its crystal and the gases, for the area of its two faces, so it's their mean. The cell takes up 2 O2, as free molecules at 0 K.", "surface_energy_J_per_m2": {"r²SCAN+rVV10": 0.948, "r²SCAN": 0.802, "PBEsol": 0.739, "LDA": 0.728, "one-shot HSE06": 0.759, "HSE06": 0.754, "spread_as_percent_of_the_main_value": 23}, "the_compound's_usual_phase": "hexagonal (P-3m1)", "the_film's_energy_over_that_phase's_crystal_and_the_gases_meV_per_cation": {"r²SCAN+rVV10": 395.2, "r²SCAN": 334.3, "PBEsol": 308.0, "LDA": 303.6, "one-shot HSE06": 316.4, "HSE06": 314.1}, "coverage": "3.74 × (O added as a peroxide) per nm²", "energy_of_the_change_from_the_bare_film_eV": {"for": "each (O added as a peroxide)", "r²SCAN+rVV10": -0.042, "r²SCAN": 0.018, "PBEsol": -0.092, "LDA": -0.397, "one-shot HSE06": 0.061, "HSE06": 0.048, "methods_agree_on_the_sign": "no"}}, "r²SCAN+rVV10_stress": {"about": "The film's stress beyond its crystal's, as the mean of its two faces. It's positive where a face would shrink, and x is along the cell's first axis.", "surface_stress_N_per_m": {"xx": 1.9, "yy": 0.4, "xy": 0.36}}, "levels_eV": {"the_top's_vacuum_over_the_bottom's": {"r²SCAN+rVV10": 0.0, "r²SCAN": 0.0, "PBEsol": 0.0, "LDA": 0.0, "HSE06": 0.0}, "about_the_edges": "Against the vacuum beside each face. The film's own edges are its last filled and first empty levels, wherever in the film they lie. The crystal's edges are those of the bulk, placed by the mean potential at the middle layers' cations, so they leave out surface states and confinement.", "the_film's_own_edges": {"r²SCAN+rVV10": {"top": {"ionisation_energy": 5.41, "electron_affinity": 1.29}, "bottom": {"ionisation_energy": 5.41, "electron_affinity": 1.29}, "gap": 4.12}, "one-shot HSE06": {"top": {"ionisation_energy": 6.2, "electron_affinity": 0.93}, "bottom": {"ionisation_energy": 6.21, "electron_affinity": 0.93}, "gap": 5.28}, "HSE06": {"top": {"ionisation_energy": 6.11, "electron_affinity": 1.01}, "bottom": {"ionisation_energy": 6.12, "electron_affinity": 1.02}, "gap": 5.1}}, "the_crystal's_edges": {"r²SCAN+rVV10": {"top": {"ionisation_energy": 5.51, "electron_affinity": 1.26}, "bottom": {"ionisation_energy": 5.51, "electron_affinity": 1.26}, "gap": 4.25}, "one-shot HSE06": {"top": {"ionisation_energy": 6.22, "electron_affinity": 0.73}, "bottom": {"ionisation_energy": 6.23, "electron_affinity": 0.73}, "gap": 5.5}, "HSE06": {"top": {"ionisation_energy": 6.13, "electron_affinity": 0.73}, "bottom": {"ionisation_energy": 6.13, "electron_affinity": 0.73}, "gap": 5.4}}, "change_in_the_crystal's_ionisation_energy_from_the_bare_film_as_the_faces'_mean": {"r²SCAN+rVV10": -0.16, "one-shot HSE06": -0.17, "HSE06": -0.16, "methods_agree_on_the_sign": "yes"}, "a_triplet's_energy_over_this_state_in_r²SCAN+rVV10": "about 4.3. "}, "r²SCAN+rVV10_structure": {"about": "Coordinations are Hoppe's effective ones, with their weighted bond lengths. An anion's charge is Bader's, with its hydrogens'. A face's anions are those down to 1.2 Å under its outer layer of cations.", "space_group_within_0.05_A": "P-1", "its_cut_leaves_two_like_faces": true, "the_crystal": {"coordination": 6.0, "bond_A": 2.45, "bader_charge_e": 2.08, "anions": ["8 O on 4 cations at 2.38 Å, -1.36 e", "4 O on 6 cations at 2.71 Å, -1.43 e"]}, "layers_of_cations_from_the_top": {"coordination": [5.1, 6.3, 6.3, 5.1], "bond_A": [2.422, 2.443, 2.444, 2.422], "bader_charge_e": [2.1, 2.1, 2.1, 2.1]}, "spacings_between_them_A": [3.389, 3.126, 3.388], "their_changes_from_the_crystal's_percent": [13.7, 0.9, 13.6], "each_face's_anions_and_any_foreign_ones_inside": {"top": ["4 O on 3 cations at 2.35 Å, -1.37 e"], "bottom": ["4 O on 3 cations at 2.35 Å, -1.37 e"]}, "cell_A": [[7.855, 0.0, 0.0], [3.927, 6.803, 0.0], [0.0, 0.0, 25.3]], "fractional_positions": {"O": "0.8524 0.2867 0.7243; 0.3394 0.7887 0.7225; 0.8541 0.7887 0.7185; 0.3472 0.2880 0.7121; 0.5973 0.4334 0.6468; 0.4889 0.9038 0.6449; 0.0102 0.9808 0.6312; 0.0161 0.4914 0.6209; 0.5342 0.0329 0.6130; 0.4268 0.5315 0.6117; 0.6742 0.1671 0.5380; 0.6660 0.6636 0.5380; 0.1597 0.1644 0.5354; 0.1684 0.6717 0.5321; 0.8332 0.8272 0.4679; 0.8411 0.3358 0.4648; 0.3278 0.3319 0.4621; 0.3341 0.8368 0.4619; 0.5753 0.9677 0.3882; 0.4673 0.4662 0.3871; 0.9835 0.0109 0.3789; 0.9936 0.5155 0.3692; 0.5126 0.5953 0.3552; 0.4044 0.0654 0.3533; 0.6539 0.2110 0.2878; 0.1474 0.7106 0.2818; 0.6631 0.7096 0.2778; 0.1492 0.2120 0.2757", "La": "0.6787 0.6254 0.7079; 0.6890 0.1196 0.6941; 0.1747 0.1157 0.6934; 0.1794 0.6210 0.6877; 0.8370 0.3351 0.5662; 0.8450 0.8208 0.5642; 0.3304 0.8371 0.5600; 0.3228 0.3354 0.5568; 0.6791 0.1637 0.4433; 0.6698 0.6629 0.4401; 0.1565 0.6778 0.4359; 0.1634 0.1656 0.4337; 0.8218 0.8788 0.3123; 0.8274 0.3819 0.3070; 0.3120 0.3796 0.3060; 0.3236 0.8733 0.2920"}}, "run_times": ["a crystal's r²SCAN+rVV10 relaxation in VASP, with steps from PET-MAD (5 atoms): 461 s on 8 vCPUs (AMD EPYC).", "a search of the faces with the learned potential PET-MAD, 5 runs (10 to 44 atoms): 46 to 400 s each on 16 vCPUs (AMD EPYC, Intel Xeon).", "a film's r²SCAN+rVV10 relaxation in VASP, with steps from PET-MAD (10 atoms): 362 s on 8 vCPUs (AMD EPYC).", "a film's r²SCAN+rVV10 relaxation in VASP, with steps from PET-MAD, 6 runs (44 atoms): 1,495 to 2,116 s each on 16 vCPUs (AMD EPYC, Intel Xeon).", "relaxations with the learned potential PET-MAD (44 atoms): 31 s on 8 vCPUs (Intel Xeon).", "a film's single points in VASP, in r²SCAN+rVV10, r²SCAN, PBEsol and the LDA, with Bader's charges by critic2 (44 atoms): 1,551 s on 16 vCPUs (AMD EPYC).", "a film's r²SCAN+rVV10 single point in VASP, as a triplet (44 atoms): 2,851 s on 16 vCPUs (AMD EPYC).", "a film's one-shot HSE06 single point in VASP, after one in r²SCAN+rVV10 (44 atoms): 1,046 s on 16 vCPUs (AMD EPYC).", "a film's HSE06 single point in VASP, after one in r²SCAN+rVV10 (44 atoms): 10,384 s on 32 vCPUs (AMD EPYC).", "a crystal's single points in VASP, in r²SCAN+rVV10, r²SCAN, PBEsol and the LDA, with Bader's charges by critic2, 3 runs (5 to 20 atoms): 153 to 705 s each on 8 vCPUs (AMD EPYC).", "a crystal's one-shot HSE06 single point in VASP, after one in r²SCAN+rVV10 (20 atoms): 252 s on 16 vCPUs (AMD EPYC).", "a crystal's HSE06 single point in VASP, after one in r²SCAN+rVV10 (20 atoms): 3,381 s on 32 vCPUs (AMD EPYC).", "a crystal's one-shot HSE06 single point in VASP, after one in r²SCAN+rVV10, 2 runs (5 atoms): 136 to 155 s each on 8 vCPUs (AMD EPYC).", "a crystal's HSE06 single point in VASP, after one in r²SCAN+rVV10, 2 runs (5 atoms): 1,448 to 2,116 s each on 16 vCPUs (AMD EPYC).", "a film's single points in VASP, in r²SCAN+rVV10, r²SCAN, PBEsol and the LDA, with Bader's charges by critic2 (10 atoms): 293 s on 8 vCPUs (AMD EPYC).", "a film's one-shot HSE06 single point in VASP, after one in r²SCAN+rVV10 (10 atoms): 175 s on 8 vCPUs (AMD EPYC).", "a film's HSE06 single point in VASP, after one in r²SCAN+rVV10 (10 atoms): 1,427 s on 16 vCPUs (AMD EPYC).", "a molecule's r²SCAN+rVV10 relaxation in VASP, with steps from PET-MAD, and its single points in the other functionals (2 atoms): 832 s on 16 vCPUs (AMD EPYC)."]}